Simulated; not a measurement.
{"formula": "GdCu2InO4", "space_group": "P-3m1", "property": "altermagnetism and spin splitting", "method": {"name": "r²SCAN", "program": "dft", "known_error": "Its classing of a given order agreed with a second analysis for all 137 antiferromagnets in our tests, so it is as sure as the calculated order and structure."}, "notes": ["These values belong to the calculated collinear order, which may well not be the real one, and another order would have others.", "The remaining notes are on the crystal's structure and ground state.", "r²SCAN binds monovalent Cu in oxides too weakly against divalent Cu and the metal, by about 0.1 eV for each Cu atom in our test against measurement. So it makes Cu₂O unstable against CuO and Cu, though the real one is stable.", "The gap of an oxide of Zn, Cd, In or tetravalent Sn in r²SCAN is often half the real one.", "r²SCAN can choose the wrong magnetic order, or give one to a crystal that really has none."], "values": {"is_altermagnet": false, "largest_spin_moment_within_a_sphere_μB": 6.84}, "structure": {"cell": {"a": 3.47, "c": 11.423}, "sites": [["Gd", "1a", 0, 0, 0], ["Cu", "2d", "1/3", "2/3", 0.2548], ["In", "1b", 0, 0, 0.5], ["O", "2d", "1/3", "2/3", 0.0966], ["O", "2d", "1/3", "2/3", 0.4142]], "relaxed_in": "r²SCAN", "starting_structure": "a calculated one from the Open Quantum Materials Database"}, "ground_state": {"method": "r²SCAN", "program": "dft", "energy_above_hull_meV_per_atom": 58, "magnetic_order": "antiferromagnetic"}, "notes_on_the_results": {"notes": ["In the calculated order, spins are opposed in 2/3 of the Gd–Gd pairs at 3.47 Å. The real crystal's pattern can be another.", "It isn't an altermagnet, since a translation takes one spin's atoms to the other's, which makes the two spins' bands the same at every k-point. None of the orders that were searched is one."]}}